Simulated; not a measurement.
{"formula": "MgHf2Zr6", "space_group": "P-6m2", "property": "optical response and colour of a metal", "method": {"name": "r²SCAN", "program": "dft", "known_error": "In our tests on 21 metals, its reflectance near 633 nm missed the measured one by 4 percentage points in the median, but by 19 to 28 in copper, TiN and AuAl₂, and in an earlier test by 38 in VN."}, "notes": ["The spectrum is that of independent particles, without local fields or spin–orbit coupling. The free electrons' damping isn't calculated, but taken as 0.1 eV. The transitions between bands are smeared by 0.1 eV, and their lifetimes, which would smooth peaks and dips, are left out.", "A reflectance is a flat surface's at normal incidence, and the colour is that of its mirror reflection in daylight. They and ε are means over polarisations. The film is free-standing and has that mean ε, and the sunlight is AM1.5G. The sphere is far smaller than the wavelength, and a value for a range is a mean over photon energy.", "The lowest plasmon is taken as the first energy at which ε₁ rises through zero with an ε₂ under 2, or under 5 if that zero is sharp. The strongest peak of energy loss can lie far higher. Over 8 eV ε₁ often grazes zero, so the plasmon can be many eV wide, and another zero could have counted. Its energy hasn't been tested against measurement."], "values": {"unscreened_plasma_energy_of_free_electrons_eV": 3.23, "least_unscreened_plasma_energy_over_polarisations_eV": 1.78, "polarisation_of_plasmon_and_onset": "across c", "lowest_plasmon_eV": 15.97, "interband_onset_eV": null, "reflectance_percent": {"450 nm": 54, "550 nm": 55, "633 nm": 58, "650 nm": 60}, "permittivity_at_633_nm": {"ε1": -4.9, "ε2": 20}, "interband_ε2": {"0.5 eV": 49, "0.75 eV": 60, "1 eV": 60, "1.25 eV": 42, "1.5 eV": 33, "2 eV": 19, "3 eV": 18, "5 eV": 6.6}, "plasmonic_quality_−ε1/ε2_at_633_nm": 0.24, "colour_CIELAB": {"L*": 79, "a*": 1, "b*": 1, "C*": 1}, "sunlight_absorbed_by_an_opaque_piece_percent": 38, "daylight_through_a_10_nm_film_percent": 23, "width_of_hyperbolic_range_eV": 0.0, "absorption_of_a_small_sphere_in_water_um2_per_um3": {"400 to 700 nm": 14, "700 to 1350 nm": 4.1}, "mean_interband_ε2_from_800_to_2500_nm": 49}, "structure": {"cell": {"a": 3.206, "c": 23.583}, "sites": [["Mg", "1a", 0, 0, 0], ["Hf", "2h", "1/3", "2/3", 0.3328], ["Zr", "2g", 0, 0, 0.2221], ["Zr", "2g", 0, 0, 0.4371], ["Zr", "2h", "1/3", "2/3", 0.1146]], "relaxed_in": "r²SCAN", "starting_structure": "a calculated one from the Alexandria database"}, "ground_state": {"method": "r²SCAN", "program": "dft", "energy_above_hull_meV_per_atom": 99, "magnetic_order": "none"}, "notes_on_the_results": {"notes": ["The free electrons' plasma energy is 3.23 eV (3.7 across c and 1.8 along c). The plasmon is given for light polarised across c, where the crystal conducts best. That polarisation's ε₁ first rises through zero at 0.60 eV, but with an ε₂ of 49 that is too damped to count as a plasmon. The lowest zero that is sharp, or has little loss, is the plasmon at 15.97 eV.", "Up to 8 eV, the mean ε₂ of the transitions between bands has a local peak of 62 at 0.9 eV. For light polarised across c, the ε₂ of the transitions between bands is already over 1 at 0.3 eV, the lowest energy that is looked at, so no onset is given. A clear window, in which it stays under 1 just above the plasmon, is looked for only where the plasmon lies under 5 eV.", "At 633 nm, by axis, ε is −1.9 + 19i across c and −11 + 23i along c. Depending on the polarisation, it reflects 55% across c and 66% along c, a contrast of 11 points.", "The absorption of a small sphere of it in water has no strong, clear peak between 0.5 and 5 eV, but rises to 81 μm² per μm³ by 5 eV. The sphere's plasmon needs ε₁ near −3.5 and a small ε₂.", "From 2.04 eV to 2.61 eV, ε₁ is negative for one polarisation and positive for another, and that is the widest of several such stretches. But to count as hyperbolic it has to be larger in size than ε₂ in both, and no such range is 0.05 eV wide. Within that stretch it comes nearest at 2.16 eV, where ε is 2.4 + 19i across c and −8.3 + 18i along c."]}, "run_times": {"this_property": ["r²SCAN single point with independent-particle optics (9 atoms, 392 k-points, 170 bands, k·p interpolation between the k-points): 4.0 min on 4 vCPUs (Intel Xeon)."]}}